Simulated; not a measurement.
{"formula": "Ag2AlAsS4", "space_group": "P1", "property": "effective masses", "method": {"name": "r²SCAN without spin–orbit coupling or phonons, as the bare bands' conductivity masses, averaged over each edge's carriers at 300 K", "program": "The DFT code and BoltzTraP2 26.3.1", "known_error": "In our tests against HSE06 with spin–orbit coupling, r²SCAN's mean masses were 8% off for the electrons of 12 semiconductors and 13% off for the holes of nine, which were mostly too light."}, "notes": ["A carrier's mass is the harmonic mean over directions.", "The distance to the next band is the least at one k-point, among the states within 0.1 eV of the edge.", "Coordinates of k are in the reciprocal axes of the conventional cell.", "The remaining notes are on the crystal's structure and ground state.", "r²SCAN puts Cu's and Ag's filled d levels too high, so such a compound's gap is typically 0.6 to 1.1 eV too narrow, and can close."], "structure": {"cell": {"a": 5.193, "b": 6.283, "c": 6.364, "alpha": 71.73, "beta": 67.52, "gamma": 88.49}, "sites": [["Ag", "1a", 0, 0, 0], ["Ag", "1a", 0.1957, 0.6367, 0.5636], ["Al", "1a", 0.4594, 0.4961, 0.0044], ["As", "1a", 0.6971, 0.2619, 0.4622], ["S", "1a", 0.1368, 0.186, 0.2536], ["S", "1a", 0.3862, 0.8097, 0.7777], ["S", "1a", 0.6532, 0.6141, 0.2235], ["S", "1a", 0.8047, 0.3361, 0.7593]], "relaxed_in": "r²SCAN", "starting_structure": "a calculated one from the Alexandria database"}, "values": {"electron_mass_mₑ": 1.1, "electron_masses_by_direction_mₑ": {"at 19° from c": 0.65, "at 14° from [1−10]": 1.6, "at 2° from [11−1]": 2.1}, "electron_density_of_states_mass_mₑ": 1.2, "effective_density_of_conduction_states_at_300_K_per_cm3": 3.5e+19, "conduction_bottom_at": "zone-boundary point k = (0, 0, 0.5)", "distance_to_the_next_conduction_band_eV": 0.49, "hole_mass_mₑ": 2.1, "hole_masses_by_direction_mₑ": {"at 17° from the normal to the ac plane": 1.4, "at 19° from [101]": 2.6, "at 12° from [10−1]": 3.3}, "hole_density_of_states_mass_mₑ": 3.7, "effective_density_of_valence_states_at_300_K_per_cm3": 1.8e+20, "valence_top_at": "near k = (0.36, 0.22, 0.27)", "distance_to_the_next_valence_band_eV": 0.26}, "ground_state": {"method": "r²SCAN", "program": "dft", "energy_above_hull_meV_per_atom": 104, "magnetic_order": "none"}, "run_times": {"this_property": ["r²SCAN single point with band energies, 5 runs (8 atoms, 60 k-points): from 11 s (bands at 265 k-points) to 17 s (bands at 320 k-points) on 16 vCPUs (AMD EPYC), summing to 66 s.", "r²SCAN single point with band energies (8 atoms, 60 k-points, bands at 1 k-point): 8 s on 4 vCPUs (AMD EPYC).", "BoltzTraP2, band interpolation and Boltzmann transport (8 atoms, 3 bands, 689 irreducible k-points): 17 s on 4 vCPUs (AMD EPYC).", "Together these used 19 vCPU-minutes."]}}